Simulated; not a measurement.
{"formula": "Zn2MnTe3", "space_group": "P3m1", "property": "magnetic ordering temperature, exchange couplings and magnons", "method": {"name": "r²SCAN linear response, with a classical Monte Carlo", "program": "The DFT code and UppASD 6.0.2", "known_error": "On insulators it came within a fifth of the measured ordering temperature for 10 of 16 in our first test, but within a quarter for only 3 of 11 in a second, where it gave 0.5 to 5 times the measured one."}, "notes": ["These values belong to the calculated collinear order, which may well not be the real one, and another order would have others.", "The spins are turned slightly, with all the electrons free to relax, and the energy is mapped on E = −Σ J e·e over pairs of unit vectors, so a positive J favours parallel spins.", "The response is on a k-mesh of 72 points, with 132 empty bands and a smearing of 0.05 eV.", "The model leaves out anisotropy, which can hold a collinear order against a small gain.", "The Curie–Weiss temperature is much rougher than an ordering temperature, and can have the wrong sign where couplings compete.", "A coupling's neighbours are the number of such pairs that an atom of its first site has, on average.", "With the same couplings, quantum spins S would have mean-field and Curie–Weiss temperatures (S + 1)/S times as large as these classical ones.", "For Cr, Mn, Fe and Ni, r²SCAN's couplings are about 1.1 to 1.7 times too strong (judging by Alaei et al., arXiv:2504.15764). Classical spins order too low, which partly hides that in the temperature.", "The values leave out spin–orbit coupling.", "The remaining notes are on the crystal's structure and ground state.", "A non-collinear magnetic order, of which none was calculated, may be lower.", "Without a U, the gap in r²SCAN+rVV10 of a compound with moments on an open d shell can be several times too narrow.", "With spin–orbit coupling a gap in r²SCAN+rVV10 is usually too narrow, so it needn't be nearer the real one than the gap without.", "r²SCAN+rVV10 can choose the wrong magnetic order, or give one to a crystal that really has none."], "caution": "Some of these results are doubtful; see the notes after them.", "structure": {"cell": {"a": 4.329, "c": 10.726}, "sites": [["Zn", "1a", 0, 0, 0], ["Zn", "1b", "1/3", "2/3", 0.3252], ["Mn", "1c", "2/3", "1/3", 0.6604], ["Te", "1a", 0, 0, 0.7537], ["Te", "1b", "1/3", "2/3", 0.0796], ["Te", "1c", "2/3", "1/3", 0.407]], "relaxed_in": "r²SCAN+rVV10", "starting_structure": "a guess, made by putting other elements into another crystal's structure, and relaxing or resizing it with learned potentials"}, "values": {"neel_temperature_K": null, "mean_field_temperature_K": null, "curie_weiss_temperature_K": -392, "model_keeps_the_order": false, "magnon_bandwidth_meV": null, "mean_spins_with_what_they_induce_μB": {"Mn": 4.87}, "chief_couplings": [{"pair": "Mn–Mn", "distance_Å": 4.33, "neighbours": 6, "spins": "67% opposed", "J_meV": -17.1}, {"pair": "Mn–Mn", "distance_Å": 7.5, "neighbours": 6, "spins": "67% opposed", "J_meV": 0.32}, {"pair": "Mn–Mn", "distance_Å": 8.66, "neighbours": 6, "spins": "parallel", "J_meV": -0.15}, {"pair": "Mn–Mn", "distance_Å": 11.57, "neighbours": 12, "spins": "67% opposed", "J_meV": -0.06}]}, "ground_state": {"method": "r²SCAN+rVV10", "program": "dft", "energy_above_hull_meV_per_atom": 18, "magnetic_order": "antiferromagnetic"}, "notes_on_the_results": {"notes": ["In this calculation it is an insulator.", "All of one atom's couplings add up to: Mn +29.2 meV. In such a sum each counts as positive where it favours this order. The model fades them out between 7 and 14 Å, and each sum is of the faded ones, though the chief couplings are given whole. Pairs that the crystal's symmetry relates have different couplings in this order, which no Heisenberg model on a rigid lattice would give. One cause may be that the order strains the cell, so that the pairs' lengths differ from those listed by up to 0.02 Å. The couplings are therefore averaged, and then add up to: Mn +32.7 meV. In the model, parallel spins lie 67 meV per spin above this order, with the structure held.", "Cooled in UppASD, the model ends in a spiral or canted state, 10 meV per spin below this order. That gain is 38.8% of the cooled state's energy. In that state the Mn–Mn pairs at 4.33 Å that are parallel in this order have a mean cosine of −0.50, and the Mn–Mn pairs at 4.33 Å that are opposed in this order have a mean cosine of −0.50. That is for the averaged couplings. With those that were calculated, a small turn lowers this order's energy markedly, so a canted state or another order may lie lower.", "In a classical Monte Carlo (UppASD) the cooled state orders at 68 K, against 207 K in mean field. Since that state isn't the collinear order that was calculated, neither of its temperatures is given as a value. Couplings from small turns may not hold so far from the calculated order, so they suggest only that turning some spins would lower it. In one direction its order has next to no stiffness, since its layers or chains are hardly coupled or since couplings cancel, and a lone layer or chain of such spins never quite orders. So the Monte Carlo's figure is only an estimate: the temperature at which the order spreads across the finite sample that was simulated, or across one of its layers. Whether and where the real crystal orders would depend on its anisotropy and on quantum fluctuations, which are left out.", "The remaining notes are on the crystal's structure and ground state.", "In its magnetic order, a distortion strains the crystal by up to 0.3%, which is averaged out in the structure that is given."]}, "run_times": {"this_property": ["r²SCAN single point (12 atoms, 40 k-points, spin-polarised, light settings): 26 s on 4 vCPUs (Intel Xeon).", "r²SCAN single point with exchange couplings (12 atoms, 72 k-points, spin-polarised): 4.2 min on 16 vCPUs (AMD EPYC).", "UppASD, classical Heisenberg Monte Carlo temperature scan with the model's ground state (2 spins and 74 couplings per cell, supercells of some thousands of spins): 32 s on 16 vCPUs (Intel Xeon).", "Together these used 78 vCPU-minutes."]}}